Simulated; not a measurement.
{"formula": "ScCoAs2", "space_group": "P4/nmm", "property": "band gap", "method": {"name": "HSE06, without phonons or spin–orbit coupling", "program": "dft", "known_error": "In our tests HSE06 closed several narrow gaps, of up to 0.3 eV, and an optical one of 0.75 eV. A zero can also be false where the real crystal has a lower symmetry."}, "notes": ["The run keeps the crystal's symmetry, so it could miss a gap that needs orbitals or charges to order.", "The remaining notes are on the crystal's structure and ground state.", "r²SCAN puts the magnetic metals Cr, Fe and Co too low in energy beside many of their compounds, so one that has been made can seem unstable, most of all where that element is among its competing phases.", "r²SCAN can give a metal moments that are too large, or that the real one lacks, and can choose the wrong order."], "caution": "Some of these results are doubtful; see the notes after them.", "structure": {"origin_choice": 2, "cell": {"a": 3.829, "c": 8.891}, "sites": [["Sc", "2c", 0.25, 0.25, 0.2609], ["Co", "2a", 0.75, 0.25, 0], ["As", "2b", 0.75, 0.25, 0.5], ["As", "2c", 0.25, 0.25, 0.8536]], "relaxed_in": "r²SCAN", "starting_structure": "a calculated one from the Alexandria database"}, "values": {"band_gap_eV": 0.0, "sizes_of_the_largest_moments_within_atomic_spheres_μB": {"Co": 1.07}}, "ground_state": {"method": "r²SCAN", "program": "dft", "energy_above_hull_meV_per_atom": 134, "band_gap_eV": 0.0, "magnetic_order": "ferromagnetic", "kind_of_order_is_decided_in_this_method": false}, "notes_on_the_results": {"notes": ["Neither spin has a gap at the Fermi level in HSE06.", "HSE06's run for the gap ends with other moments than the ground state's: the net moment per formula unit goes from 0.66 to 1.03 μB.", "The remaining notes are on the crystal's structure and ground state.", "The magnetic order is undecided, since the lowest states are too close to rank with confidence."]}, "run_times": {"this_property": ["HSE06 single point with band energies (8 atoms, 147 k-points, bands at 11 k-points, spin-polarised): 51 s on 16 vCPUs (AMD EPYC).", "HSE06 single point (8 atoms, 147 k-points, spin-polarised): 23 s on 16 vCPUs (AMD EPYC).", "Together these used 20 vCPU-minutes."]}}